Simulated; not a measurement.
{"formula": "Ba2InGa4Al3", "space_group": "P-4m2", "property": "surface energy and work function", "of": {"face": "(1 1 2)", "termination": "Al, with Ga at 0.10 Å beneath it as cut"}, "method": {"name": "r²SCAN on a slab", "program": "dft", "known_error": "In our r²SCAN tests, work functions were 0.2 eV too low on average and up to 0.7 (37 faces of 16 crystals), and five elements' mean surface energies within 21% of measurement; compounds' are untested."}, "notes": ["The surface stress is rough: in our test on one face of a metal, it went from 0.8 to 1.9 N/m with the mesh and the thickness.", "The cut breaks 9.5 Ba–Ga (3.51 to 3.53 Å), 7.2 Ba–Al (3.52 to 3.67 Å), 7.2 Ga–Al (2.68 to 2.78 Å), 2.4 Ba–In (3.67 Å), 2.4 Ga–Ga (3.26 Å), 2.4 In–Al (3.26 Å) and 2.4 In–Ga (2.78 Å) bonds per nm², for the two new faces together.", "The slab is bare and stoichiometric. A learned potential (PET-OMat) chose its cut and starting positions, from which r²SCAN relaxed it. A reconstruction may have been missed, and no other thickness was tried."], "structure": {"cell": {"a": 4.616, "c": 11.05}, "sites": [["Ba", "2g", 0, 0.5, 0.258], ["In", "1a", 0, 0, 0], ["Ga", "1c", 0.5, 0.5, 0.5], ["Ga", "1d", 0, 0, 0.5], ["Ga", "2g", 0, 0.5, 0.8599], ["Al", "1b", 0.5, 0.5, 0], ["Al", "2g", 0, 0.5, 0.6226]], "relaxed_in": "r²SCAN", "starting_structure": "a calculated one from the Alexandria database", "slab": {"atoms": 40, "thickness_A": 11.2, "surface_cell": {"a": 6.53, "b": 12.83, "gamma": 90.0}}}, "values": {"surface_energy_J_per_m2": 0.73, "work_function_eV": 3.58, "tensile_surface_stress_averaged_over_directions_N_per_m": 1.5, "outer_atoms_move_out_from_slab_middle_A": {"Al": -0.21}}, "ground_state": {"method": "r²SCAN", "program": "dft", "energy_above_hull_meV_per_atom": 23, "magnetic_order": "none"}, "run_times": {"this_property": ["The learned potential PET-OMat, first guess at the structure, which DFT may not use (10 atoms): 10 s on 4 vCPUs (AMD EPYC).", "The learned potential PET-OMat, screening and relaxations of candidate slabs, 3 runs (at most 112 atoms): from 33 s (1 face) to 6.0 min (13 faces) on 16 vCPUs (AMD EPYC), summing to 7.5 min.", "r²SCAN relaxation in a fixed cell, 4 runs (cell with vacuum): from 15 s (10 atoms, 64 k-points, 4 steps) to 67 s (40 atoms, 18 k-points, 5 steps) on 16 vCPUs, summing to 3.4 min.", "r²SCAN single point, 7 runs: from 13 s (10 atoms, 864 k-points) to 67 s (40 atoms, 45 k-points, cell with vacuum) on 16 vCPUs, summing to 4.3 min.", "r²SCAN single point (10 atoms, 144 k-points, cell with vacuum): 67 s on 4 vCPUs (Intel Xeon).", "Together these used 4.1 vCPU-hours.", "These runs were for 4 cuts of its faces together."]}}